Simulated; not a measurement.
{"formula": "MgHf2In5", "space_group": "Pbam", "property": "relaxed structure and formation energy", "method": {"name": "r²SCAN", "program": "dft", "known_error": "On alloys and other crystals with few anions or none in our tests, it missed measured formation enthalpies by 0.05 eV per atom and volumes by 1.5% on average. Its competing phases and elements may have used any of our builds. Put on one zero, their energies agreed within 0.13 meV per atom in nine of ten, but about one magnetic run in fifty ended in another state."}, "notes": ["A learned potential took the relaxation's first steps, and DFT finished it. No distortion of lower symmetry was looked for, except any that an order of spins or orbitals brings, so the crystal may be unstable against one.", "The values with spin–orbit coupling rest on a further run, with no atom moved. All the others leave it out.", "The hull is built from a list of measured and predicted phases of these elements, in the same method. Most of those were relaxed by a learned potential and then loosely by DFT, which in a few left the potential's cell as it was.", "In our tests the cohesive energies of 22 transition metals missed by 0.4 eV per atom on average, and a compound carries its elements' errors in proportion.", "The states at the Fermi level are averaged over about 0.1 eV.", "A label such as In1 counts that element's sites, in the structure's order.", "The formation energy is relative to hcp Mg, hcp Hf and tetragonal In.", "Our list of phases has no other structure of this formula, so none was compared."], "values": {"formation_energy_eV_per_atom": -0.185, "energy_above_hull_meV_per_atom": 49, "cohesive_energy_eV_per_atom": 3.49, "band_gap_eV": 0.0, "states_at_fermi_level_per_eV_per_atom": 0.37, "unenhanced_sommerfeld_coefficient_mJ_per_K2_per_mol_of_atoms": 0.87, "density_g_per_cm3": 9.18, "volume_Å3_per_atom": 21.61, "magnetic_order": "none", "formation_energy_with_spin_orbit_eV_per_atom": -0.19, "band_gap_with_spin_orbit_eV": 0.0, "states_at_fermi_level_with_spin_orbit_per_eV_per_atom": 0.35, "dimensions_of_bonding": 3, "is_polar": false, "nearest_neighbours_Å": {"Mg–In": 3.03, "Hf–In": 3.08}, "neighbours": {"Mg": "8 In (4 at 3.03, 2 at 3.06 and 2 at 3.11 Å) and 4 Hf at 3.23 Å [cuboctahedron]", "Hf": "10 In at 3.08 to 3.14 Å and 2 Mg at 3.23 Å [cuboctahedron]", "In1": "2 Mg at 3.11 Å, 4 Hf at 3.11 Å and 6 In (4 at 3.14 and 2 at 3.19 Å) [cuboctahedron]", "In2": "1 Mg at 3.06 Å, 4 Hf (2 at 3.08 and 2 at 3.10 Å) and 7 In at 3.12 to 3.23 Å [cuboctahedron]", "In3": "2 Mg at 3.03 Å, 4 Hf (2 at 3.11, 1 at 3.12 and 1 at 3.14 Å) and 6 In (2 at 3.13, 2 at 3.14 and 2 at 3.23 Å) [cuboctahedron]"}, "lowest_mixture_of_other_formulas": [{"formula": "Hf2In5", "space_group": "P4/mbm", "share_of_atoms": 0.7, "formation_energy_eV_per_atom": -0.251, "structure_is_from": "the Materials Project"}, {"formula": "Mg2In", "space_group": "P-62m", "share_of_atoms": 0.15, "formation_energy_eV_per_atom": -0.13, "structure_is_from": "the Materials Project"}, {"formula": "MgHf2In3", "space_group": "Cmmm", "share_of_atoms": 0.15, "formation_energy_eV_per_atom": -0.254, "structure_is_by_analogy": true}], "energy_above_that_mixture_meV_per_atom": 49}, "structure": {"cell": {"a": 6.228, "b": 12.495, "c": 4.443}, "sites": [["Mg", "2a", 0, 0, 0], ["Hf", "4h", 0.2314, 0.3689, 0.5], ["In", "2c", 0, 0.5, 0], ["In", "4g", 0.0127, 0.7549, 0], ["In", "4h", 0.2323, 0.1173, 0.5]], "relaxed_in": "r²SCAN", "before_relaxation": {"source": "a calculated one from the Alexandria database", "space_group": "Pbam", "cell": {"a": 6.272, "b": 12.529, "c": 4.507}, "sites": [["Mg", "2a", 0, 0, 0], ["Hf", "4h", 0.2318, 0.3693, 0.5], ["In", "2c", 0, 0.5, 0], ["In", "4g", 0.0146, 0.7548, 0], ["In", "4h", 0.2313, 0.1171, 0.5]]}}, "notes_on_the_results": {"notes": ["No lower state came from starting with parallel or opposed spins."]}, "run_times": {"relaxation_and_ground_state": ["The learned potential PET-MAD, first guess at the structure, which DFT may not use (16 atoms): 13 s on 4 vCPUs (AMD EPYC).", "r²SCAN single point, 2 runs (16 atoms): 30 s (96 k-points, light settings) and 43 s (30 k-points, spin-polarised) on 4 vCPUs (Intel Xeon).", "r²SCAN single point, 8 runs: from 8 s to 39 s (both of those: 16 atoms, 96 k-points, spin-polarised, light settings) on 16 vCPUs, summing to 2.6 min.", "r²SCAN relaxation, 2 runs (16 atoms): 31 s (126 k-points, 5 steps) and 40 s (252 k-points, 4 steps) on 16 vCPUs (Intel Xeon).", "r²SCAN single point with band energies (16 atoms, 140 k-points, bands at 147 k-points): 33 s on 16 vCPUs (Intel Xeon).", "r²SCAN single point with density of states (16 atoms, 64 k-points, 512-point k-mesh for the density of states): 19 s on 16 vCPUs (Intel Xeon).", "r²SCAN+SOC single point with density of states (16 atoms, 64 k-points, 512-point k-mesh for the density of states): 76 s on 16 vCPUs (Intel Xeon).", "Together these used 1.7 vCPU-hours."]}}